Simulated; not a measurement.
{"material": "amorphous SiO₂/largely crystalline HfO₂ with an oxide layer of 75% Gd and 25% Ra", "family": "dipole layers between amorphous silica and largely crystalline hafnia", "design": {"dopant": "Gd", "codopant": "Ra", "share": 25}, "added_cations_1e14_per_cm2": {"Gd": 5.44, "Ra": 1.81}, "method": "Learned potentials made this structure. NEP89 quenched the two films, and PET-MAD relaxed them, and then, with every mass set to 25 u, melted the middle of the stack at 5000 K, held it at 3200 K for 4.5 ps, cooled it to 1400 K in 9 ps and then to 100 K, and relaxed it. r²SCAN in VASP at 420 eV (PAW, Γ point, dipole correction) then relaxed it for up to 12 steps, towards 0.12 eV/Å. Atoms tagged 0 stayed where the potentials put them, and those tagged 2 moved as one body. A threshold shift is the vacuum step of a blank, which is the same stack with a layer of HfO₂, less this stack's. The learned potential is poor for open 4f shells, so it melted Y in place of Gd, and only the DFT relaxation tells the two apart. There Gd is trivalent, with its 4f electrons held in the core, so their levels are left out of the gap. Our DFT code has no PAW file of Eu, Gd or Yb with 4f in the core, so VASP calculated these cells. The undoped ones are our DFT code's.", "check_against_measurements": "This method missed its check: for six elements, differences between mean shifts were 0.32 V off, where 0.25 was allowed and predicting no change gives 0.44. That supports a large change's direction, and not its size. The other quantities are unchecked. Measured with Gd alone, in other stacks: about −0.35 V from a cap of unknown dose, though +0.11 V without the gate's silicon overlayer (Caraveo-Frescas et al., Applied Physics Letters, 2012). No measured shift was compared for Ra.", "limits": "There is no silicon channel, gate metal or fixed charge, and the layer was put at the interface by hand. The potentials have no explicit long-range electrostatics. PET-MAD's energies favour large dipoles more than r²SCAN's do, so it probably exaggerates differences between layers. The slab's free faces can set its gap. The melt's height is fixed by an assumed volume for each oxide, which the added thickness mostly repeats.", "note": "This is one small glass. Its step scatters from glass to glass by 0.6 to 1.2 V, depending on the layer, so only the mean of many is a prediction. A state's shares are of its weight inside VASP's PAW spheres, and another division would give other shares.", "zero_of_the_shifts": "The blank only adds HfO₂ to HfO₂, which should shift nothing, yet its vacuum step lies 0.26 ± 0.05 V from that of the stack with no layer, for an unknown cause. So the zero of these shifts is unsure by about that much, and those from the blank were mostly more negative than the measured ones.", "threshold_shift_of_all_cells_V": {"mean": -0.665, "standard_error": 0.073, "cells": 128, "mean_from_the_stack_with_no_layer": -0.4}, "r2SCAN": {"vacuum_step_hafnia_less_silica_eV": -1.324, "slab_gap_eV": 3.986, "highest_filled_state_shares": {"O": 0.93, "Si": 0.0, "Hf": 0.07, "Gd": 0.0, "Ra": 0.0}, "lowest_empty_state_shares": {"O": 0.23, "Si": 0.01, "Hf": 0.55, "Gd": 0.17, "Ra": 0.05}, "threshold_shift_V": 0.234, "largest_force_left_eV_per_angstrom": 0.149, "dopants": {"Gd": {"effective_coordination_number": 5.59, "oxygen_bond_angstrom": 2.298, "share_of_its_oxygens_on_Si": 0.42, "share_of_its_oxygens_on_Hf": 0.65}, "Ra": {"effective_coordination_number": 5.69, "oxygen_bond_angstrom": 2.815, "share_of_its_oxygens_on_Si": 0.31, "share_of_its_oxygens_on_Hf": 0.85}}, "Si_O_Si_bridges": 43, "oxygens_on_one_Si": 10, "O_O_bonds": 0}, "structure_from_the_learned_potentials": {"cell_angstrom": [10.5, 10.5, 29.0], "elements": "O O O Si O O Si Si O O O O O O Si O O Si Si O O O Si O O Si Si Si Si O O O Si Si O O O O O O O O O Si O Si O O O O O O Si Si Si O Si O Si O Si O O Si O Si Si O O O O O O O Hf Hf O O O Hf O O O Hf O Hf Hf O O O O Hf O Hf O O Hf O Hf O Hf O O Hf O Hf O O O O O O Hf O O O O Hf Hf Hf O O O O O Hf O Hf O O O Hf Hf Hf O O Hf O Hf O O O O O O O O O O O Gd Ra Gd Ra O O Gd Gd O O Gd O Gd", "tags": "0101010001001100011110011111000000101000011100110011001110000000111100112121111221111222211111112111122221221222211122112221111212112112212211211111111111111111111", "positions_angstrom": [[1.491, 1.993, 8.785], [2.408, 4.128, 10.221], [9.067, 2.102, 5.279], [2.384, 10.344, 12.526], [9.126, 8.83, 7.437], [3.156, 6.134, 12.051], [10.117, 4.784, 8.161], [3.852, 3.66, 6.448], [1.049, 8.034, 7.504], [5.06, 8.705, 10.017], [8.272, 7.332, 5.436], [5.706, 0.946, 8.006], [6.882, 2.072, 9.835], [0.368, 10.141, 8.954], [5.2, 6.271, 7.063], [8.322, 10.027, 5.242], [3.523, 3.583, 8.008], [0.889, 0.83, 9.922], [2.293, 4.708, 11.691], [0.761, 4.973, 12.061], [9.297, 9.005, 12.283], [2.605, 4.09, 5.536], [10.39, 8.672, 8.439], [4.058, 2.093, 10.046], [9.202, 6.476, 11.74], [8.298, 4.033, 13.697], [6.196, 9.524, 10.824], [9.801, 4.975, 11.357], [1.323, 4.971, 5.91], [8.034, 4.657, 5.633], [4.728, 7.453, 6.057], [4.507, 6.543, 8.51], [7.152, 0.854, 8.757], [3.943, 8.838, 6.353], [2.691, 7.68, 10.041], [4.949, 4.838, 6.358], [9.962, 4.752, 9.772], [9.481, 3.463, 7.457], [6.614, 1.457, 5.56], [8.233, 0.871, 7.538], [0.058, 4.29, 5.171], [7.3, 10.01, 9.683], [2.958, 3.778, 12.789], [3.999, 7.948, 9.132], [1.112, 4.947, 7.538], [1.286, 8.006, 5.891], [10.294, 1.352, 10.987], [5.633, 3.125, 11.924], [4.82, 10.1, 5.926], [6.773, 6.34, 7.324], [8.911, 3.916, 12.166], [10.04, 7.867, 9.791], [9.26, 3.594, 5.84], [5.319, 1.043, 6.416], [2.859, 2.869, 9.263], [3.203, 8.861, 12.476], [5.524, 1.992, 10.8], [9.29, 6.03, 7.521], [9.034, 8.709, 5.812], [0.013, 8.662, 5.163], [8.076, 6.075, 6.44], [2.578, 8.879, 5.502], [1.52, 6.485, 5.413], [8.101, 0.973, 5.915], [6.64, 8.522, 11.975], [2.567, 7.639, 11.626], [10.019, 7.892, 11.397], [1.005, 7.631, 11.996], [3.565, 8.89, 7.932], [4.25, 2.17, 6.02], [5.613, 0.452, 11.436], [9.377, 4.583, 14.805], [6.994, 5.402, 23.131], [1.577, 6.42, 17.891], [4.282, 5.639, 23.231], [5.258, 9.155, 19.501], [5.356, 5.737, 18.246], [6.135, 0.396, 19.794], [10.264, 4.238, 17.478], [4.399, 1.736, 23.27], [8.306, 0.287, 23.273], [3.256, 0.966, 13.281], [7.49, 3.705, 20.045], [9.776, 0.627, 19.194], [6.147, 9.302, 17.31], [7.064, 7.329, 22.444], [1.5, 3.595, 21.662], [5.361, 7.352, 23.664], [0.08, 3.519, 23.25], [7.149, 5.229, 13.616], [1.113, 10.14, 19.736], [6.55, 2.258, 19.033], [3.603, 4.15, 17.67], [2.294, 2.61, 14.381], [8.522, 1.174, 20.848], [9.189, 0.118, 15.665], [9.657, 9.109, 23.066], [1.898, 3.99, 19.654], [3.922, 5.002, 19.495], [9.022, 9.358, 18.472], [8.774, 5.668, 16.501], [8.123, 8.087, 23.837], [8.41, 6.212, 21.3], [9.273, 5.139, 22.824], [5.79, 1.986, 21.837], [5.288, 4.201, 16.593], [2.813, 2.145, 22.189], [4.993, 5.426, 21.416], [2.653, 6.595, 20.265], [2.428, 5.051, 22.668], [3.077, 0.028, 23.43], [8.582, 9.042, 21.355], [6.484, 3.907, 21.682], [4.94, 3.378, 19.927], [3.555, 9.558, 20.966], [3.89, 8.263, 18.322], [10.356, 6.799, 23.31], [4.272, 8.966, 22.9], [8.648, 7.719, 19.706], [8.11, 9.016, 16.404], [4.73, 3.686, 23.745], [5.59, 0.046, 23.39], [8.118, 3.326, 22.729], [5.673, 2.338, 17.272], [0.244, 7.415, 19.974], [0.374, 5.471, 19.076], [1.471, 8.891, 17.058], [9.484, 1.831, 22.607], [2.618, 1.489, 16.016], [0.305, 0.381, 23.218], [9.061, 6.23, 18.438], [5.392, 7.325, 17.08], [6.926, 0.146, 21.765], [1.878, 8.297, 18.883], [9.37, 7.484, 15.482], [2.976, 7.379, 23.126], [1.786, 0.249, 21.697], [2.05, 0.187, 10.948], [1.392, 6.856, 21.919], [5.897, 8.8, 21.497], [0.454, 1.844, 21.04], [0.155, 5.117, 21.213], [0.934, 8.825, 22.033], [7.386, 4.242, 16.586], [4.714, 6.183, 15.581], [1.85, 4.108, 15.529], [4.66, 3.387, 14.857], [6.671, 7.782, 19.386], [8.284, 1.63, 18.144], [1.069, 10.094, 13.472], [5.027, 4.664, 13.226], [1.725, 6.653, 15.28], [0.931, 0.044, 15.853], [5.498, 0.749, 14.812], [0.381, 1.973, 14.421], [7.27, 7.03, 16.606], [9.083, 2.448, 16.244], [1.8, 3.057, 17.448], [0.297, 1.392, 17.612], [7.99, 2.477, 14.122], [9.68, 0.77, 12.969], [7.098, 9.115, 14.723], [7.832, 7.589, 13.45]]}, "structure_after_r2SCAN": {"cell_angstrom": [10.5, 10.5, 29.0], "elements": "O O O Si O O Si Si O O O O O O Si O O Si Si O O O Si O O Si Si Si Si O O O Si Si O O O O O O O O O Si O Si O O O O O O Si Si Si O Si O Si O Si O O Si O Si Si O O O O O O O Hf Hf O O O Hf O O O Hf O Hf Hf O O O O Hf O Hf O O Hf O Hf O Hf O O Hf O Hf O O O O O O Hf O O O O Hf Hf Hf O O O O O Hf O Hf O O O Hf Hf Hf O O Hf O Hf O O O O O O O O O O O Gd Ra Gd Ra O O Gd Gd O O Gd O Gd", "tags": "0101010001001100011110011111000000101000011100110011001110000000111100112121111221111222211111112111122221221222211122112221111212112112212211211111111111111111111", "positions_angstrom": [[1.491, 1.993, 8.785], [2.375, 4.11, 10.189], [9.067, 2.102, 5.279], [2.38, 10.246, 12.375], [9.126, 8.83, 7.437], [3.081, 6.034, 12.057], [10.117, 4.784, 8.161], [3.852, 3.66, 6.448], [1.049, 8.034, 7.504], [5.017, 8.716, 10.014], [8.272, 7.332, 5.436], [5.706, 0.946, 8.006], [6.885, 2.07, 9.825], [0.326, 10.162, 8.883], [5.2, 6.271, 7.063], [8.322, 10.027, 5.242], [3.523, 3.583, 8.008], [0.893, 0.808, 9.865], [2.232, 4.608, 11.685], [0.697, 4.856, 12.062], [9.245, 8.9, 12.277], [2.605, 4.09, 5.536], [10.39, 8.672, 8.439], [4.06, 2.077, 10.025], [9.165, 6.386, 11.678], [8.26, 3.886, 13.593], [6.179, 9.513, 10.793], [9.756, 4.886, 11.326], [1.323, 4.971, 5.91], [8.034, 4.657, 5.633], [4.728, 7.453, 6.057], [4.507, 6.543, 8.51], [7.152, 0.854, 8.757], [3.943, 8.838, 6.353], [2.662, 7.588, 10.011], [4.949, 4.838, 6.358], [9.969, 4.716, 9.75], [9.481, 3.463, 7.457], [6.614, 1.457, 5.56], [8.233, 0.871, 7.538], [0.058, 4.29, 5.171], [7.285, 9.99, 9.653], [2.878, 3.644, 12.753], [3.969, 7.935, 9.13], [1.112, 4.947, 7.538], [1.286, 8.006, 5.891], [10.332, 1.335, 10.952], [5.631, 3.106, 11.913], [4.82, 10.1, 5.926], [6.773, 6.34, 7.324], [8.83, 3.806, 12.045], [10.042, 7.862, 9.78], [9.26, 3.594, 5.84], [5.319, 1.043, 6.416], [2.859, 2.854, 9.253], [3.191, 8.766, 12.392], [5.522, 1.992, 10.793], [9.29, 6.03, 7.521], [9.034, 8.709, 5.812], [0.013, 8.662, 5.163], [8.076, 6.075, 6.44], [2.578, 8.879, 5.502], [1.52, 6.485, 5.413], [8.101, 0.973, 5.915], [6.631, 8.52, 11.935], [2.522, 7.532, 11.596], [9.981, 7.811, 11.383], [0.963, 7.52, 11.974], [3.565, 8.89, 7.932], [4.25, 2.17, 6.02], [5.628, 0.444, 11.415], [9.384, 4.445, 14.658], [7.015, 5.066, 22.933], [1.601, 6.059, 17.72], [4.303, 5.304, 23.033], [5.314, 8.8, 19.296], [5.253, 5.487, 17.991], [6.15, 0.056, 19.636], [10.251, 3.902, 17.345], [4.419, 1.401, 23.072], [8.327, -0.048, 23.075], [3.256, 0.884, 13.071], [7.553, 3.341, 19.874], [9.805, 0.291, 19.045], [6.096, 8.997, 17.314], [7.084, 6.994, 22.246], [1.521, 3.26, 21.463], [5.381, 7.016, 23.466], [0.101, 3.184, 23.052], [7.118, 5.08, 13.58], [1.129, 9.79, 19.54], [6.584, 1.902, 18.888], [3.677, 3.696, 17.585], [2.253, 2.36, 14.265], [8.548, 0.823, 20.67], [9.078, -0.159, 15.458], [9.677, 8.774, 22.868], [1.95, 3.696, 19.504], [3.945, 4.687, 19.326], [9.037, 9.03, 18.305], [8.706, 5.443, 16.36], [8.143, 7.752, 23.639], [8.43, 5.876, 21.102], [9.293, 4.803, 22.626], [5.81, 1.65, 21.639], [5.301, 3.86, 16.49], [2.833, 1.81, 21.99], [5.013, 5.091, 21.218], [2.692, 6.283, 20.087], [2.449, 4.716, 22.47], [3.098, -0.307, 23.232], [8.602, 8.707, 21.157], [6.505, 3.572, 21.484], [5.032, 3.083, 19.741], [3.57, 9.257, 20.801], [3.888, 7.933, 18.163], [10.376, 6.463, 23.112], [4.292, 8.63, 22.702], [8.681, 7.386, 19.542], [8.041, 8.783, 16.329], [4.75, 3.351, 23.547], [5.611, -0.289, 23.192], [8.138, 2.991, 22.531], [5.789, 2.026, 17.094], [0.28, 7.065, 19.798], [0.386, 5.132, 18.895], [1.498, 8.532, 16.854], [9.504, 1.495, 22.409], [2.613, 1.158, 15.82], [0.325, 0.046, 23.02], [9.119, 5.948, 18.245], [5.315, 7.069, 16.826], [6.947, -0.189, 21.566], [1.896, 7.932, 18.67], [9.265, 7.327, 15.368], [2.996, 7.044, 22.928], [1.806, -0.086, 21.499], [2.059, 0.068, 10.798], [1.413, 6.521, 21.721], [5.918, 8.465, 21.299], [0.476, 1.515, 20.83], [0.17, 4.769, 21.02], [0.955, 8.49, 21.835], [7.388, 3.997, 16.431], [4.692, 5.947, 15.303], [1.911, 3.835, 15.452], [4.641, 3.154, 14.761], [6.731, 7.41, 19.287], [8.301, 1.257, 18.017], [1.056, 10.019, 13.297], [4.927, 4.641, 13.265], [1.511, 6.317, 15.077], [0.887, -0.283, 15.678], [5.511, 0.593, 14.544], [0.32, 1.808, 14.381], [7.216, 6.762, 16.529], [9.059, 2.198, 16.141], [1.807, 2.707, 17.319], [0.281, 1.029, 17.446], [7.971, 2.321, 13.985], [9.586, 0.674, 12.892], [6.847, 8.788, 14.773], [7.736, 7.417, 13.403]]}, "run_times": ["melt and quench of 2 cells with the learned potential PET-MAD, 64 runs (163 atoms): 2,218 to 5,334 s each on 4 vCPUs (AMD EPYC, Intel Xeon).", "r²SCAN relaxation in VASP, 128 runs (163 atoms): 1,166 to 4,806 s each on 16 vCPUs (AMD EPYC, Intel Xeon).", "HSE06 single point in VASP, 4 runs (163 atoms): 1,309 to 2,585 s each on 16 vCPUs (AMD EPYC, Intel Xeon)."]}